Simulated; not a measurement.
{"formula": "Tl2MnNpTe4", "space_group": "P2/m", "property": "Mössbauer parameters", "of": {"nucleus": "237Np"}, "method": {"name": "r²SCAN+rVV10", "program": "dft", "known_error": "In our tests its isomer shifts missed 6 measured ones by 6 mm/s on average, of a range of 92."}, "notes": ["The parameters are for atoms at rest. They are calculated with harder PAW data than usual. Velocities are for the γ ray of 59.54 keV. The coupling is eQVzz, for the ground level's tabulated quadrupole moment Q of +3886 mb (Stone, IAEA, INDC(NDS)-0833, 2021).", "The isomer shift is against NpAl₂, from the density at the nucleus by a straight line that is fitted to the measured shifts of 6 sites. So few sites, of which only one is in a metal, make the known error itself unsure. The one of Np(VI) was missed by 16 mm/s when it was left out of the fit. We haven't compared this nucleus's calculated couplings with measured ones.", "Spin–orbit coupling is left out, which can move the gradients at and beside Tl, Np and Te. In our tests it moved some heavy elements' by next to nothing, and Bi's in Bi₂Se₃ by over half.", "The gradients are those of the magnetic state, whose order, uneven filling of the orbitals or slight distortion can give a site a gradient or an asymmetry that the structure's symmetry forbids.", "The remaining notes are on the crystal's structure and ground state.", "A partly filled 5f shell has several states in r²SCAN, and a calculation can end in one that is up to 0.1 eV per atom above the lowest, with another gap and another ranking of the magnetic orders. In our tests, r²SCAN's volumes for metals with moments on uranium, plutonium or americium ran from 6% too small to 15% too large.", "The ground state's moments on neptunium are the spins alone, without the orbital moments that spin–orbit coupling brings. The real moments on neptunium, and their order, may be quite different, and in many such metals they vanish.", "DFT can miss strong correlation in the 5f bands of neptunium, so the real states at the Fermi level may be quite different.", "r²SCAN+rVV10 can give a metal moments that are too large, or that the real one lacks, and can choose the wrong order."], "caution": "The crystal's structure or ground state is in some doubt; see the notes after the results.", "structure": {"cell": {"a": 7.396, "b": 4.347, "c": 8.438, "beta": 107.21}, "sites": [["Tl", "1a", 0, 0, 0], ["Tl", "1e", 0.5, 0.5, 0], ["Mn", "1f", 0, 0.5, 0.5], ["Np", "1g", 0.5, 0, 0.5], ["Te", "2m", 0.2246, 0, 0.7028], ["Te", "2n", 0.2533, 0.5, 0.2854]], "relaxed_in": "r²SCAN+rVV10", "starting_structure": "a calculated one from the Alexandria database"}, "values": {"sites": {"Np": {"isomer_shift_mm_per_s": 6, "quadrupole_coupling_mm_per_s": null}}}, "ground_state": {"method": "r²SCAN+rVV10", "program": "dft", "energy_above_hull_meV_per_atom": 51, "magnetic_order": "ferromagnetic"}, "notes_on_the_results": {"notes": ["At Np the calculation gives a quadrupole coupling eQVzz of −1.80 mm/s, from Vzz = −0.92 at 84° to its shortest bond (to Te) and η = 0.50, with Vzz in 10²¹ V/m².", "No quadrupole coupling is given as a value, since the f shell may be partly filled, and this calculation can't be relied on for which of its orbitals are filled.", "No hyperfine field is given, since at Np it usually comes mostly from the 5f electrons' orbital moment, which needs spin–orbit coupling.", "The remaining notes are on the crystal's structure and ground state.", "The gap depends on the magnetic order: on the k-points of the final runs in r²SCAN+rVV10, an order with opposed spins at +6.5 meV per Mn or Np atom has a gap of about 0.3 eV, where the given order has none.", "The ground state's bands, in r²SCAN+rVV10, touch or overlap only slightly, and that functional can close a real gap.", "Spin–orbit coupling takes the ground state's density of states at the Fermi level from 0.15 to 0.20 per eV per atom."]}, "run_times": {"this_property": ["r²SCAN+rVV10 single point with electric field gradients, 2 runs (8 atoms, spin-polarised, 800 eV cutoff): 24 min (1,560 k-points) and 26 min (756 k-points) on 32 vCPUs (Intel Xeon).", "r²SCAN+rVV10 single point with electric field gradients, with its SCF unconverged (8 atoms, 756 k-points, spin-polarised, 800 eV cutoff): 41 min on 16 vCPUs (Intel Xeon).", "Together these used 38 vCPU-hours."]}}